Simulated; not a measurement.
{"formula": "AsO2", "space_group": "P-1", "property": "relaxed structure and formation energy", "method": {"name": "r²SCAN+rVV10", "program": "dft", "known_error": "On layered crystals in our tests, it missed measured formation enthalpies by 0.08 eV per atom and volumes by 1.9% on average. Its competing phases and elements may have used any of our builds. Put on one zero, their energies agreed within 0.13 meV per atom in nine of ten, but about one magnetic run in fifty ended in another state."}, "notes": ["A learned potential took the relaxation's first steps, and DFT finished it. No distortion of lower symmetry was looked for, except any that an order of spins or orbitals brings, so the crystal may be unstable against one.", "The hull is built from a list of measured and predicted phases of these elements, in the same method. Most of those were relaxed by a learned potential and then loosely by DFT, which in a few left the potential's cell as it was.", "A label such as As1 counts that element's sites, in the structure's order.", "The formation energy is relative to grey As and O₂ molecules.", "The gap in r²SCAN+rVV10 is typically 20 to 30% too narrow, by our tests."], "structure": {"cell": {"a": 4.576, "b": 5.584, "c": 6.851, "alpha": 107.8, "beta": 105.63, "gamma": 94.79}, "sites": [["As", "2i", 0.0489, 0.1506, 0.2959], ["As", "2i", 0.4511, 0.507, 0.7943], ["O", "2i", 0.1939, 0.4294, 0.2391], ["O", "2i", 0.2454, 0.2274, 0.5808], ["O", "2i", 0.2846, 0.7229, 0.6703], ["O", "2i", 0.4291, 0.702, 0.0469]], "relaxed_in": "r²SCAN+rVV10", "before_relaxation": {"source": "a calculated one from the Alexandria database", "space_group": "P-1", "cell": {"a": 4.702, "b": 6.098, "c": 7.025, "alpha": 107.35, "beta": 104.96, "gamma": 96.37}, "sites": [["As", "2i", 0.0509, 0.1753, 0.3058], ["As", "2i", 0.446, 0.5115, 0.798], ["O", "2i", 0.2028, 0.4288, 0.2425], ["O", "2i", 0.2288, 0.2509, 0.5897], ["O", "2i", 0.29, 0.719, 0.6803], ["O", "2i", 0.4252, 0.6854, 0.0493]]}}, "values": {"formation_energy_eV_per_atom": -1.263, "energy_above_hull_meV_per_atom": 21, "cohesive_energy_eV_per_atom": 4.18, "band_gap_eV": 3.7, "gap_is_direct": false, "least_direct_gap_eV": 3.93, "density_g_per_cm3": 4.5, "volume_Å3_per_atom": 13.16, "magnetic_order": "none", "dimensions_of_bonding": 2, "is_polar": false, "nearest_neighbours_Å": {"As–O": 1.72}, "neighbours": {"As1": "3 O (1 at 1.78, 1 at 1.81 and 1 at 1.83 Å) [AsO₃ trigonal pyramid]", "As2": "5 O at 1.72 to 1.85 Å", "O1": "2 As at 1.72 and 1.83 Å (126° apart)", "O2": "2 As at 1.75 and 1.81 Å (135° apart)", "O3": "2 As at 1.78 and 1.79 Å (125° apart)", "O4": "2 As at 1.78 and 1.85 Å (99° apart)"}, "lowest_mixture_of_other_formulas": [{"formula": "As2O5", "space_group": "P2_12_12_1", "share_of_atoms": 0.583, "formation_energy_eV_per_atom": -1.263, "structure_is_from": "the Materials Project"}, {"formula": "As2O3", "space_group": "P2_1/c", "share_of_atoms": 0.417, "formation_energy_eV_per_atom": -1.299, "structure_is_from": "the Materials Project"}], "energy_above_that_mixture_meV_per_atom": 16}, "measured": ["Measured on As2O4 (phase not stated): formation enthalpy -189.7 kcal/mol (298 K).", "Measured on As2O4 (phase not stated): formation enthalpy -189.7 kcal/mol, or -1.371 eV/atom (298 K).", "Measured on As2O4 (phase not stated): formation enthalpy -734.8 kJ/mol, or -1.269 eV/atom (298 K).", "Measured on AsO2 (Pnma): volume 13.63 Å³/atom (diffraction)."], "notes_on_the_results": {"notes": ["Through its 3 O, As1 shares corners with 3 As (As–O–As 125 to 135°). Through its 5 O, As2 shares an edge with 1 As, and corners with 3 As (As–O–As 125 to 135°).", "The strongest bonds, judged by their lengths, form layers, and the shortest contact between those is As–O at 2.87 Å.", "The crystal lies 21 meV per atom above another structure of this formula, a measured one (COD 9007637) in space group Pnma. That structure has a formation energy of −1.284 eV per atom and 13.4 Å³ per atom, and is listed with 24 atoms in its primitive cell. On its own mesh of k-points, that structure's gap is 4.5 eV in r²SCAN+rVV10.", "No moments survive from a start with parallel spins.", "The band gap is indirect, from a point near k = (0.19, 0.31, −0.32) to a point near k = (0.39, −0.03, 0.27). The least direct gap lies at a point near k = (0.3, 0.21, −0.26). Here k is in the reciprocal axes of the conventional cell."]}, "run_times": {"relaxation_and_ground_state": ["The learned potential PET-MAD, first guess at the structure, which DFT may not use (12 atoms): 15 s on 4 vCPUs (AMD EPYC).", "r²SCAN+rVV10 single point (12 atoms, 60 k-points, spin-polarised): 7 s on 16 vCPUs (AMD EPYC).", "r²SCAN+rVV10 relaxation, 2 runs (12 atoms): 10 s (240 k-points, 2 steps) and 13 s (60 k-points, 11 steps) on 16 vCPUs (AMD EPYC).", "r²SCAN+rVV10 single point with band energies, 2 runs (12 atoms, 60 k-points): 6 s (bands at 46 k-points) and 9 s (bands at 216 k-points) on 16 vCPUs (AMD EPYC).", "r²SCAN+rVV10 single point with band energies (12 atoms, 60 k-points, bands at 15 k-points): 9 s on 4 vCPUs (AMD EPYC).", "Together these used 14 vCPU-minutes."]}}